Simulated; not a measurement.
{"material": "amorphous Ti₄₄Sc₃₁Ta₂₅ oxide", "family": "amorphous high-κ oxides", "design": {"base": "Ti", "second": "Sc", "second_percent": 31, "third": "Ta", "third_percent": 25, "fourth": null, "fourth_percent": 0, "nitrogen": 0}, "nominal_atomic_percent": {"O": 66.33, "Sc": 10.44, "Ta": 8.42, "Ti": 14.81}, "method": "One cell of this glass, which learned potentials quenched from the melt and DFT then relaxed. One cell's values scatter about the glass's. Springs kept the hot anions from pairing. So fast a quench leaves more disorder than a real glass has, and the composition may really crystallise or unmix. VASP then calculated the cells in r²SCAN+rVV10 at one k-point, without spin. A cell counts as relaxed if no force is over 0.15 eV/Å. A learned potential proposes how the ions follow a strain or a field, and directions in which it slides are pinned. That can leave one cell's modulus a fifth too high. The moduli are Voigt's averages, an upper bound. Neighbours are counted within 1.32 times the cation's usual distance to its three nearest anions, and their means are over the cations. The mean bond length averages each kind of bond's median. The formation energy is from the elements' crystals and molecules, whose runs had their own cutoff and k-meshes, with no correction. The electrons' responses are plain r²SCAN's. The spectrum is of independent electrons on a finer mesh, with the empty bands raised by HSE06's shift. Tauc's line is fitted where α is 30,000 to 200,000 per cm, and no gap is given where it ends well below the cells' lowest transitions. The index is at 633 nm, from ε∞ in a finite field, with that spectrum's dispersion.", "check_against_measurements": {"summary": "Against measurements on dense films and bulk glasses of oxides and oxynitrides, this method's mean error, and its root-mean-square error in a change, were: density 1% low and 5% (45 cases); Young's modulus 18% low and 21% (29 cases); index 1% high and 3% (34 cases); dielectric constant κ 3% low and 37% (76 cases); Tauc gap 13% low and 23% (31 cases, and 1 with no value). Over amorphous materials of all sorts, they were 1% high and 2% for 50 bond lengths, and 1% high and 13% for 53 coordination numbers. No formation energy or thermal conductivity was compared.", "properties": {"density": {"bar": "met", "least_change_taken_as_resolved": "12%"}, "Young's modulus": {"bar": "missed, with an error in a change of 21% (23% among films), against a bar of 11% and 64% for predicting no change", "least_change_taken_as_resolved": "26%"}, "refractive index": {"bar": "missed, with an error in a change of 4.1% among films, against a bar of 3.5% and 19% for predicting no change", "least_change_taken_as_resolved": "7%"}, "dielectric constant κ": {"bar": "missed, with an error in a change of 37% (45% among films), against a bar of 15% and 90% for predicting no change", "least_change_taken_as_resolved": "57%"}, "Tauc gap": {"bar": "missed, with an error in a change of 23%, against a bar of 9% and 39% for predicting no change", "least_change_taken_as_resolved": "26%"}, "mean bond length": {"bar": "missed, with an error in a change of 2.7% among films, against a bar of 2% and 22% for predicting no change", "least_change_taken_as_resolved": "4%"}, "mean coordination number": {"bar": "missed, with an error in a change of 13% (15% among films), against a bar of 10% and 69% for predicting no change", "least_change_taken_as_resolved": "17%"}}}, "atoms_in_the_cell": {"O": 69, "Sc": 11, "Ta": 9, "Ti": 15}, "density_g_per_cm3": 5.286, "youngs_modulus_gpa": 98.848, "mean_coordination": 5.743, "mean_bond_length_angstrom": 1.998, "formation_energy_ev_per_atom": -3.375, "static_dielectric_constant": 26.448, "refractive_index": 2.254, "tauc_gap_ev": 4.26, "bulk_modulus_gpa": 84.861, "shear_modulus_gpa": 37.848, "electronic_dielectric_constant": 4.84, "hse06_gap_between_levels_at_gamma_ev": 4.345, "failures": [], "structure_from_the_learned_potential": {"cubic_cell_side_angstrom": 10.772, "positions_angstrom": {"O": [[1.157, 0.047, 0.837], [6.813, 5.879, 6.251], [4.88, 2.186, 5.942], [7.512, 1.5, 10.112], [0.155, 7.197, 9.061], [8.834, 5.967, 10.071], [8.599, 2.86, 4.482], [7.214, 3.922, 10.595], [2.987, 9.124, 1.989], [6.748, 8.616, 5.714], [4.799, 2.203, 3.426], [8.353, 5.817, 4.005], [1.195, 7.859, 0.834], [6.146, 0.182, 2.646], [1.364, 9.062, 6.947], [5.433, 5.346, 8.886], [10.724, 0.572, 4.534], [1.508, 6.217, 7.078], [0.19, 6.676, 3.069], [5.782, 7.678, 7.812], [8.923, 6.929, 1.512], [0.132, 2.54, 6.204], [9.381, 8.88, 10.695], [4.495, 10.496, 7.585], [9.173, 4.233, 1.825], [0.419, 5.341, 0.537], [7.305, 2.37, 2.238], [3.162, 7.292, 9.307], [4.704, 1.616, 0.952], [5.29, 7.31, 4.099], [5.674, 8.459, 1.98], [8.488, 7.334, 7.773], [2.307, 3.733, 1.282], [0.085, 9.258, 2.988], [4.435, 10.026, 4.361], [4.346, 9.692, 10.477], [9.496, 1.008, 1.94], [6.574, 6.178, 1.579], [4.761, 4.751, 3.042], [3.715, 7.76, 6.446], [2.159, 0.808, 3.166], [0.31, 2.819, 3.128], [1.138, 4.985, 4.9], [7.466, 9.831, 8.25], [8.087, 2.136, 7.546], [2.699, 4.491, 9.441], [0.594, 2.305, 10.501], [2.663, 3.357, 6.38], [2.58, 0.756, 6.091], [10.338, 0.331, 8.959], [2.514, 1.494, 8.783], [9.484, 8.025, 5.232], [2.716, 6.426, 3.108], [5.281, 2.436, 8.512], [7.037, 10.083, 0.36], [1.861, 9.454, 9.519], [8.033, 8.672, 2.924], [4.698, 4.312, 0.549], [6.384, 3.751, 4.825], [9.663, 4.886, 6.316], [6.688, 7.646, 10.108], [2.778, 3.476, 3.749], [7.772, 4.682, 8.204], [7.348, 0.64, 4.957], [3.943, 6.876, 0.794], [0.308, 4.273, 8.534], [1.933, 8.492, 4.563], [4.232, 5.447, 5.634], [9.424, 10.203, 6.534]], "Sc": [[9.111, 1.36, 5.964], [0.126, 9.431, 5.316], [5.678, 9.276, 9.03], [3.262, 9.624, 5.896], [3.973, 0.08, 2.657], [8.595, 10.489, 9.714], [6.293, 9.293, 3.877], [9.63, 5.677, 8.2], [1.21, 4.755, 2.79], [2.492, 6.57, 5.266], [1.576, 1.983, 4.786]], "Ta": [[1.169, 0.557, 9.763], [0.884, 4.216, 6.634], [7.053, 2.999, 8.827], [10.309, 7.26, 0.141], [6.506, 1.119, 1.024], [0.368, 0.284, 2.544], [4.334, 3.706, 4.884], [4.043, 5.571, 10.063], [3.871, 1.474, 7.424]], "Ti": [[9.274, 7.316, 3.518], [4.937, 6.532, 2.428], [6.647, 1.984, 4.052], [3.023, 8.617, 0.079], [7.99, 5.18, 0.816], [5.432, 7.05, 5.961], [6.927, 6.521, 8.652], [7.249, 8.221, 1.196], [9.309, 2.722, 2.742], [3.983, 3.347, 1.914], [8.208, 8.845, 6.757], [1.15, 3.988, 10.353], [1.703, 7.953, 2.747], [7.997, 4.768, 5.388], [1.697, 7.773, 8.155]]}}, "structure_relaxed_by_dft": {"cubic_cell_side_angstrom": 10.741, "positions_angstrom": {"O": [[1.153, 0.028, 0.816], [6.807, 5.87, 6.218], [4.896, 2.096, 5.85], [7.453, 1.52, 10.07], [0.191, 7.173, 9.03], [8.81, 5.978, 10.038], [8.572, 2.838, 4.487], [7.22, 3.937, 10.557], [2.968, 9.087, 1.989], [6.695, 8.602, 5.726], [4.797, 2.227, 3.392], [8.331, 5.767, 3.989], [1.216, 7.829, 0.822], [6.124, 0.202, 2.664], [1.343, 9.038, 6.922], [5.464, 5.273, 8.854], [10.683, 0.559, 4.506], [1.495, 6.184, 7.053], [0.19, 6.63, 3.048], [5.766, 7.63, 7.808], [8.895, 6.931, 1.5], [0.156, 2.509, 6.198], [9.405, 8.888, 10.63], [4.471, 10.456, 7.554], [9.16, 4.242, 1.829], [0.416, 5.329, 0.52], [7.267, 2.389, 2.253], [3.214, 7.285, 9.262], [4.674, 1.605, 0.944], [5.241, 7.299, 4.118], [5.617, 8.463, 1.989], [8.472, 7.319, 7.758], [2.298, 3.735, 1.267], [0.057, 9.21, 2.969], [4.398, 10.003, 4.326], [4.353, 9.682, 10.475], [9.444, 1.012, 1.91], [6.542, 6.177, 1.603], [4.745, 4.748, 3.068], [3.669, 7.735, 6.464], [2.141, 0.795, 3.132], [0.296, 2.799, 3.112], [1.157, 4.938, 4.875], [7.429, 9.804, 8.249], [8.053, 2.149, 7.514], [2.717, 4.48, 9.409], [0.572, 2.285, 10.475], [2.709, 3.324, 6.354], [2.546, 0.738, 6.06], [10.306, 0.345, 8.882], [2.517, 1.497, 8.756], [9.449, 7.983, 5.209], [2.708, 6.401, 3.097], [5.248, 2.472, 8.429], [7.062, 10.067, 0.406], [1.878, 9.417, 9.47], [7.979, 8.631, 2.931], [4.704, 4.325, 0.568], [6.364, 3.733, 4.856], [9.67, 4.862, 6.302], [6.658, 7.626, 10.101], [2.769, 3.45, 3.714], [7.8, 4.69, 8.153], [7.346, 0.595, 4.939], [3.931, 6.865, 0.789], [0.323, 4.249, 8.523], [1.922, 8.456, 4.549], [4.226, 5.427, 5.652], [9.395, 10.166, 6.514]], "Sc": [[9.111, 1.357, 5.972], [0.114, 9.398, 5.299], [5.622, 9.253, 8.975], [3.247, 9.601, 5.869], [3.945, 0.063, 2.604], [8.574, 10.496, 9.695], [6.264, 9.292, 3.897], [9.644, 5.679, 8.178], [1.19, 4.725, 2.771], [2.483, 6.548, 5.251], [1.571, 1.966, 4.745]], "Ta": [[1.164, 0.554, 9.712], [0.892, 4.199, 6.622], [7.018, 3.031, 8.789], [10.284, 7.255, 0.132], [6.485, 1.126, 1.035], [0.343, 0.274, 2.519], [4.312, 3.685, 4.884], [4.059, 5.566, 10.02], [3.855, 1.483, 7.37]], "Ti": [[9.238, 7.277, 3.507], [4.89, 6.53, 2.448], [6.61, 1.959, 4.084], [3.026, 8.588, 0.087], [7.966, 5.192, 0.835], [5.402, 7.016, 5.978], [6.934, 6.492, 8.655], [7.192, 8.223, 1.213], [9.255, 2.719, 2.735], [3.981, 3.348, 1.921], [8.166, 8.829, 6.756], [1.155, 3.97, 10.326], [1.677, 7.92, 2.737], [7.983, 4.733, 5.396], [1.728, 7.765, 8.122]]}}, "run_times": ["melt and quench on the learned potential PET-MAD-S 1.6 (with VASP's single points, to correct its pressure), 6 runs (98 to 104 atoms): 3,354 to 4,027 s each on 4 vCPUs (Intel Xeon).", "r²SCAN+rVV10 relaxation in VASP, 6 runs (98 to 104 atoms): 282 to 7,412 s each on 16 vCPUs (AMD EPYC, Intel Xeon).", "r²SCAN response to a field in VASP, 4 runs (98 to 104 atoms): 1,078 to 4,043 s each on 16 vCPUs (AMD EPYC, Intel Xeon).", "r²SCAN+rVV10 force constants in VASP, 4 runs (98 to 104 atoms): 746 to 2,977 s each on 16 vCPUs (AMD EPYC, Intel Xeon).", "r²SCAN+rVV10 elastic constants in VASP, 5 runs (98 to 104 atoms): 978 to 2,597 s each on 16 vCPUs (AMD EPYC, Intel Xeon).", "HSE06 levels in VASP, 4 runs (98 to 104 atoms): 201 to 314 s each on 16 vCPUs (AMD EPYC, Intel Xeon).", "r²SCAN optical spectrum in VASP, 4 runs (98 to 104 atoms): 953 to 1,501 s each on 16 vCPUs (AMD EPYC).", "r²SCAN+rVV10 elastic constants in VASP, with no result: 1,032 s on 16 vCPUs (Intel Xeon)."]}